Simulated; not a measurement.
{"formula": "Ra2MnWO6", "space_group": "Fm-3m", "property": "relaxed structure and formation energy", "method": {"name": "r²SCAN+U (U = 1.7 eV on Mn and 3 eV on W)", "program": "dft", "known_error": "On oxides and halides with a U in our tests, it missed measured formation enthalpies by 0.03 eV per atom and volumes by 1% on average."}, "notes": ["DFT took every step of the relaxation. No distortion of lower symmetry was looked for, except any that an order of spins or orbitals brings, so the crystal may be unstable against one.", "The values with spin–orbit coupling rest on a further run, with no atom moved and the spins started along c. All the others leave it out.", "The hull is built from a list of measured and predicted phases of these elements, in the same method. Most of those were relaxed by a learned potential and then loosely by DFT, which in a few left the potential's cell as it was.", "The energies of the metals with a U, and of O₂, F₂ and Cl₂, each have a shift that is fitted to measured formation enthalpies.", "The formation energy is relative to bcc Ra, Mn's fitted energy, W's fitted energy and O₂'s fitted energy.", "Our list of phases has no other structure of this formula, so none was compared.", "Nearly all the compounds of Ra from which the hull is built are copies of like elements' compounds, so a missing competing phase is likelier than usual.", "Radium has no stable isotope, so this crystal is radioactive.", "Its gap is called direct or indirect in the zone of the magnetic cell, which is twice as large as the crystal's primitive cell and folds its bands.", "The formation energy isn't corrected for spin–orbit coupling.", "In our tests on oxides of divalent Mn or Ni, the gap in r²SCAN with a U was mostly too narrow, by up to 1.8 eV.", "r²SCAN+U can choose the wrong magnetic order, or give one to a crystal that really has none."], "caution": "Some of these results are doubtful; see the notes after them.", "values": {"formation_energy_eV_per_atom": -2.71, "energy_above_hull_meV_per_atom": 0, "band_gap_eV": 2.77, "gap_is_direct": true, "least_direct_gap_eV": 2.77, "density_g_per_cm3": 9.02, "volume_Å3_per_atom": 14.48, "magnetic_order": "antiferromagnetic", "kind_of_order_is_decided_in_this_method": true, "net_moment_μB_per_formula_unit": 0.0, "band_gap_with_spin_orbit_eV": 2.73, "dimensions_of_bonding": 3, "is_polar": false, "nearest_neighbours_Å": {"W–O": 1.94, "Mn–O": 2.23, "Ra–O": 2.95}, "neighbours": {"Ra": "12 O at 2.95 Å [RaO₁₂ cuboctahedron]", "Mn": "6 O at 2.23 Å [MnO₆ octahedron]", "W": "6 O at 1.94 Å [WO₆ octahedron]", "O": "1 W at 1.94 Å, 1 Mn at 2.23 Å (W–O–Mn 180°) and 4 Ra at 2.95 Å"}, "shortest_distances_of_other_pairs_Å": {"Ra–Mn": 3.61, "Ra–W": 3.61}, "lowest_mixture_of_other_formulas": [{"formula": "Ra2WO5", "space_group": "Pnma", "share_of_atoms": 0.8, "formation_energy_eV_per_atom": -2.834, "structure_is_by_analogy": true}, {"formula": "MnO", "space_group": "Fm-3m", "share_of_atoms": 0.2, "formation_energy_eV_per_atom": -1.97, "structure_is_from": "the Materials Project"}], "energy_above_that_mixture_meV_per_atom": -49}, "structure": {"cell": {"a": 8.335}, "sites": [["Ra", "8c", 0.25, 0.25, 0.25], ["Mn", "4a", 0, 0, 0], ["W", "4b", 0.5, 0.5, 0.5], ["O", "24e", 0.2677, 0, 0]], "relaxed_in": "r²SCAN+U (U = 1.7 eV on Mn and 3 eV on W)", "before_relaxation": {"source": "a guess, made by putting other elements into another crystal's structure, with its cell estimated from like compounds, by learned potentials and a fit to DFT's volumes", "space_group": "Fm-3m", "cell": {"a": 8.326}, "sites": [["Ra", "8c", 0.25, 0.25, 0.25], ["Mn", "4a", 0, 0, 0], ["W", "4b", 0.5, 0.5, 0.5], ["O", "24e", 0.2642, 0, 0]]}}, "notes_on_the_results": {"notes": ["Through its 12 O, Ra shares faces with 6 Ra, 4 Mn and 4 W, and corners with 12 Ra. Through its 6 O, Mn shares faces with 8 Ra, and corners with 6 W. Through its 6 O, W shares faces with 8 Ra, and corners with 6 Mn.", "The relaxed crystal is itself among the listed phases, one built by analogy with a form of Ba₂MnWO₆.", "In rougher runs, whose k-points may differ, another magnetic order lies only 1.7 meV per Mn above the one that is given, and has a gap in r²SCAN+U that is about 0.5 eV narrower.", "Occupations of the d shells' natural orbitals, out of 1 for each spin, with U = 1.7 eV on Mn and 3 eV on W: Mn, majority 0.99 × 5 and minority 0.08 × 2, 0.03 × 3; W, 0.39 × 2, 0.35 × 3 in both spins."]}, "run_times": {"relaxation_and_ground_state": ["r²SCAN+U single point, 6 runs (spin-polarised): from 10 s (10 atoms, 4×4×4 k-mesh, light settings) to 48 s (10 atoms, 8×8×8 k-mesh) on 4 vCPUs (Intel Xeon), summing to 2.6 min.", "r²SCAN+U single point (20 atoms, 256 k-points, spin-polarised): 44 s on 16 vCPUs (Intel Xeon).", "r²SCAN+U relaxation (10 atoms, 4×4×4 k-mesh, spin-polarised, 5 steps): 39 s on 4 vCPUs (Intel Xeon).", "r²SCAN+U single point with band energies, 3 runs (20 atoms, 256 k-points, spin-polarised): from 27 s (bands at 11 k-points) to 38 s (bands at 21 k-points) on 16 vCPUs (Intel Xeon), summing to 1.7 min.", "r²SCAN+U single point with band energies (20 atoms, 25 k-points, bands at 9 k-points, spin-polarised): 44 s on 4 vCPUs (Intel Xeon).", "r²SCAN+U+SOC single point with band energies (20 atoms, 25 k-points, bands at 9 k-points): 2.2 min on 16 vCPUs (Intel Xeon).", "Together these used 90 vCPU-minutes."]}}